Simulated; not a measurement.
{"formula": "B4C", "space_group": "Cm", "property": "elastic stiffness", "method": {"name": "r²SCAN, from the stresses under strains of about 1% with the atoms relaxed, at 0 K", "program": "dft", "known_error": "In our tests of r²SCAN on semiconductors and insulators without moments, the bulk modulus was typically 6% from the measured one (167 crystals), and the shear modulus 4%, mostly too high (57)."}, "notes": ["The constants are the independent ones, in Voigt's notation, with x along a and y in the plane of a and b.", "The first three moduli are a polycrystal's, as Hill's means of Reuss's and Voigt's bounds, and they give the sound speeds and the Debye temperature. The hydrostatic bulk modulus is a single crystal's, in the limit of zero pressure. The minimum conductivity is Cahill's estimate of what vibrations alone would carry in the same solid fully disordered, at high temperature, and isn't the crystal's.", "An elastically stable crystal can still have unstable vibrations.", "The remaining notes are on the crystal's structure and ground state.", "The gap in r²SCAN is typically 20 to 30% too narrow, by our tests."], "structure": {"cell": {"a": 8.753, "b": 5.594, "c": 5.045, "beta": 118.8}, "sites": [["B", "2a", 0, 0, 0], ["B", "2a", 0.1852, 0, 0.6568], ["B", "2a", 0.3834, 0, 0.6312], ["B", "2a", 0.6939, 0, 0.8083], ["B", "4b", 0.0249, 0.1625, 0.324], ["B", "4b", 0.1327, 0.2568, 0.1185], ["B", "4b", 0.2509, 0.2543, 0.5141], ["B", "4b", 0.3566, 0.161, 0.304], ["C", "2a", 0.1965, 0, 0.9944], ["C", "2a", 0.5729, 0, 0.9232], ["C", "2a", 0.8177, 0, 0.701]], "relaxed_in": "r²SCAN", "starting_structure": "a calculated one from the Alexandria database"}, "values": {"bulk_modulus_GPa": 246, "shear_modulus_GPa": 212, "young_modulus_GPa": 495, "poisson_ratio": 0.17, "elastically_stable": true, "elastic_constants_GPa": {"C11": 522, "C12": 96.9, "C13": 92.2, "C22": 569, "C23": 88.3, "C33": 576, "C44": 216, "C55": 205, "C66": 197, "C15": -34.6, "C25": 49.7, "C35": 36.6, "C46": 36.0}, "density_g_per_cm3": 2.54, "hydrostatic_bulk_modulus_GPa": 245, "bulk_modulus_bounds_GPa": [245, 247], "shear_modulus_bounds_GPa": [208, 216], "universal_anisotropy_index": 0.2, "bulk_over_shear_modulus": 1.16, "young_moduli_along_x_y_z_GPa": [484, 529, 544], "linear_compressibilities_along_x_y_z_per_TPa": [1.41, 1.34, 1.32], "longitudinal_sound_speed_km_per_s": 14.4, "transverse_sound_speed_km_per_s": 9.14, "mean_sound_speed_km_per_s": 10.0, "debye_temperature_K": 1548, "minimum_lattice_thermal_conductivity_W_per_m_K": 4.9}, "measured": ["Measured on B4C (rhombohedral, R-3m): Debye temperature 1300 K.", "Measured on B4C (R-3m): Debye temperature 1480 K (polycrystal, from elastic constants, ultrasonic pulse-echo overlap).", "Measured on B4C (B4C type, R-3m): Poisson's ratio 0.207.", "Measured on B4C (R-3m): Poisson's ratio 0.1723 (polycrystal, from ultrasonic wave speeds).", "Measured on B4C (phase not stated): Poisson's ratio 0.2 (ceramic, 298 K, dense single-phase).", "Measured on B4C (rhombohedral, R-3m): Young's modulus 450 GPa (293 K).", "Measured on B4C (R-3m): Young's modulus 448 GPa (293 K).", "Measured on B4C (R-3m): bulk modulus 247 GPa.", "Measured on B4C (R-3m): bulk modulus 234.9 GPa (ceramic, 298 K, ultrasonic).", "Measured on B4C (R-3m): bulk modulus 255 GPa.", "Measured on B4C (phase not stated): density 2.51 g/cm³ (ceramic, hot pressed, under 0.1% apparent porosity, minor secondary phases).", "Measured on B4C (R-3m): density 2.51 g/cm³ (ceramic, sintered).", "Measured on B12C3 (boron carbide type, R-3m): density 2.52 g/cm³.", "Measured on B4C (R-3m): longitudinal speed of sound 14040 m/s, or 14.04 km/s (ceramic, ultrasonic).", "Measured on B4C (phase not stated): longitudinal speed of sound 14.04 km/s (ceramic, density 2.516 g/cm3).", "Measured on B4C (rhombohedral, R-3m): longitudinal speed of sound 13780 m/s (300 K, near B4C).", "Measured on B4C (R-3m): shear modulus 200 GPa.", "Measured on B4C (R-3m): shear modulus 200 GPa (300 K, value depends on density).", "Measured on B4C (R-3m): shear modulus 190 GPa (300 K).", "Measured on B4C (R-3m): transverse speed of sound 8.75 km/s (ceramic, hot pressed, 97% purity, 99% dense, average of seven samples, ultrasonic pulse-echo).", "Measured on B4C (R-3m): transverse speed of sound 8897 m/s (ceramic, ultrasonic).", "Measured on B4C (R-3m): transverse speed of sound 8.9 km/s (polycrystal, ultrasonic)."], "ground_state": {"method": "r²SCAN", "program": "dft", "energy_above_hull_meV_per_atom": 0, "magnetic_order": "none"}, "run_times": {"this_property": ["r²SCAN relaxation in a fixed cell for the elastic constants, 9 runs (15 atoms, 180 k-points): from 12 s (5 steps) to 37 s (6 steps) on 16 vCPUs, summing to 3.5 min."]}}